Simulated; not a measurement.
{"formula": "Al5As3S3", "space_group": "Pmm2", "property": "point defect", "of": {"defect": "As on S's site", "site": ["S", "2h", 0.5, 0.3367, 0.2687]}, "method": {"name": "DD-RSH-CAM supercell at one k-point, with the atoms held where r²SCAN left them after a search in PBEsol, and corrected for its size", "program": "VASP 6.6.1, with our DFT code for the band gap and the permittivities, and pydefect 0.10.1 for the correction"}, "notes": ["Only the nearest neighbours are listed, so longer bonds may be left out.", "The remaining notes are on the crystal's structure and ground state.", "The gap in r²SCAN is typically 20 to 30% too narrow, by our tests."], "values": {"host_band_gap_eV": 2.67, "stable_charges": [0, -1], "transition_levels": [{"charges": "0/-1", "above_valence_band_eV": 1.13, "below_conduction_band_eV": 1.54}]}, "structure": {"cell": {"a": 3.878, "b": 11.617, "c": 5.583}, "sites": [["Al", "1a", 0, 0, 0], ["Al", "2g", 0, 0.3462, 0.0311], ["Al", "2h", 0.5, 0.1755, 0.5045], ["As", "1c", 0.5, 0, 0.2621], ["As", "2g", 0, 0.178, 0.7641], ["S", "1b", 0, 0.5, 0.8066], ["S", "2h", 0.5, 0.3367, 0.2687]], "relaxed_in": "r²SCAN", "starting_structure": "a calculated one, made by putting other elements into a structure from the Materials Project or the Crystallography Open Database and relaxing it with the learned potential PET-OMat"}, "ground_state": {"method": "r²SCAN", "program": "our DFT code", "energy_above_hull_meV_per_atom": 25, "magnetic_order": "none"}, "notes_on_the_results": {"notes": ["Charges from +1 to −1 were calculated, in a supercell of 55 atoms whose images lie 9.6 Å apart. There, at one mean-value k-point, away from Γ, VASP relaxed ten defect structures with PBEsol, and then, with r²SCAN, the best at each charge that the defect held. A relaxation stops, often at its first step in the second functional, once it is predicted to gain under 4 meV more in the first or 8 meV in the second, and that gain is counted. One that runs out of steps may have up to 50 meV left. The size correction (after Kumagai and Oba) uses a static permittivity of 8.0 to 9.6 by axis. Of two sites it is on the one that is lowest at a charge of −1, by 0.98 eV in PBEsol. Its other charges were started only there, and on another site its levels may differ.", "VASP then ran DD-RSH-CAM on three of the defect's structures and on the perfect cell, with the atoms held. Those are the states that were stable in r²SCAN or might become so, and the hybrid hasn't tested any other charge. The valence-band top is the perfect cell's highest level, moved by r²SCAN's step from its k-point to the true top, and the gap of 2.7 eV is DD-RSH-CAM's by our DFT code. DD-RSH-CAM's share of exact exchange falls from 100% at short range to 16% at long range, which is the inverse of the crystal's electronic permittivity, and is half way between at 0.4 Å.", "As the Fermi level rises through the gap, the defect's charge goes from 0 to −1. (0/−1) lies 1.13 eV above the valence-band top and 1.54 eV below the conduction-band bottom. No positive state was found to be stable in the gap (though the crossing (+1/0) lies only 0.22 eV inside the valence band).", "Counting from the valence-band top, the study from r²SCAN's energies, in HSE06's gap of 2.3 eV, has (0/−1) at 0.85 eV. That puts (0/−1) 1.45 eV below HSE06's conduction-band bottom.", "At a charge of −1, it has 3 Al at 2.37 to 2.41 Å, where S had 3 Al at 2.29 to 2.35 Å, and lies 0.3 Å off the site. At a charge of 0, with one unpaired electron and 73% of the atoms' spin on one As, it has 3 Al at 2.42 to 2.46 Å, where S had 3 Al at 2.29 to 2.35 Å."], "on_the_method": {"known_error": "This sort of defect wasn't checked systematically, but donors' levels deeper than 0.1 eV were 0.4 eV from measured ones on average, and anion vacancies' 0.2 eV."}}, "run_times": {"this_property": ["Our DFT code, r²SCAN DFPT permittivity and Born charges with their ground state (11 atoms, 64 k-points, further k-points of its own for the field's response): 61 s on 4 vCPUs (AMD EPYC 9R45).", "Our DFT code, RPA@r²SCAN dielectric matrix at one q-point with its ground state (11 atoms, 4 k-points, 1,049 empty bands, 150 eV screening cutoff): 30 s on 16 vCPUs (AMD EPYC).", "Our DFT code, DD-RSH-CAM single point (11 atoms, 32 k-points): 51 s on 16 vCPUs (Intel Xeon).", "Our DFT code, DD-RSH-CAM's screened stand-in single point with band energies (11 atoms, 32 k-points, bands at 4 k-points): 63 s on 16 vCPUs (AMD EPYC).", "Our DFT code, r²SCAN single point (11 atoms, 32 k-points): 7 s on 4 vCPUs (AMD EPYC).", "Our DFT code, HSE06 single point with band energies (11 atoms, 32 k-points, bands at 4 k-points): 83 s on 16 vCPUs (AMD EPYC).", "Our DFT code, r²SCAN single point with band energies (11 atoms, 72 k-points, bands at 4 k-points): 14 s on 4 vCPUs (AMD EPYC).", "Our DFT code, r²SCAN DFPT Γ-point phonons, permittivity and Born charges with their ground state (11 atoms, 64 k-points, further k-points of its own for the field's response): 47 s on 16 vCPUs (AMD EPYC).", "pydefect, finite-size charge corrections, 11 runs: 2 to 3 s each on 4 vCPUs, summing to 23 s.", "Its runs, timed or not, include those on the perfect crystal, and the semilocal search for the defect's structures."]}}